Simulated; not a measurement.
{"formula": "C3H10CuO8", "space_group": "P-1", "property": "refractive index and optical absorption", "method": {"name": "r²SCAN+rVV10 by independent particles, moved to HSE06's gap, without excitons, local fields, phonons or spin–orbit coupling", "program": "dft", "known_error": "We have no test on magnets, and in our tests on 54 other crystals with direct gaps over 1.2 eV, it missed the refractive index measured below the gap by 3% on average."}, "notes": ["The onsets share the error of HSE06's gap. In our tests on nine magnetic oxides of copper, HSE06's gap was always wider than the measured one, by 1.4 eV on average.", "Coordinates of k are in the reciprocal axes of the conventional cell.", "The remaining notes are on the crystal's structure and ground state.", "r²SCAN binds monovalent Cu in oxides too weakly against divalent Cu and the metal, by about 0.1 eV for each Cu atom in our test against measurement. So it makes Cu₂O unstable against CuO and Cu, though the real one is stable.", "Without a U, the gap in r²SCAN+rVV10 of a compound with moments on an open d shell can be several times too narrow.", "r²SCAN+rVV10 can choose the wrong magnetic order, or give one to a crystal that really has none."], "caution": "Some of these results are doubtful; see the notes after them.", "structure": {"cell": {"a": 5.136, "b": 7.531, "c": 9.948, "alpha": 106.36, "beta": 98.28, "gamma": 94.01}, "sites": [["Cu", "1a", 0, 0, 0], ["Cu", "1b", 0, 0, 0.5], ["H", "2i", 0.1557, 0.5445, 0.291], ["H", "2i", 0.2276, 0.9867, 0.7328], ["H", "2i", 0.2445, 0.9663, 0.2901], ["H", "2i", 0.265, 0.4593, 0.1288], ["H", "2i", 0.2627, 0.2781, 0.8765], ["H", "2i", 0.3159, 0.8088, 0.6267], ["H", "2i", 0.3098, 0.3592, 0.688], ["H", "2i", 0.3646, 0.33, 0.5324], ["H", "2i", 0.3887, 0.841, 0.3761], ["H", "2i", 0.4707, 0.1691, 0.9395], ["C", "2i", 0.1353, 0.6308, 0.8769], ["C", "2i", 0.1457, 0.42, 0.2016], ["C", "2i", 0.2887, 0.2759, 0.2512], ["O", "2i", 0.1691, 0.8884, 0.6399], ["O", "2i", 0.2108, 0.7941, 0.9612], ["O", "2i", 0.2191, 0.8915, 0.3551], ["O", "2i", 0.248, 0.1045, 0.1778], ["O", "2i", 0.2874, 0.5068, 0.8608], ["O", "2i", 0.2906, 0.1542, 0.8848], ["O", "2i", 0.3342, 0.2645, 0.6016], ["O", "2i", 0.4549, 0.3319, 0.3635]], "relaxed_in": "r²SCAN+rVV10", "starting_structure": "a measured one from the Crystallography Open Database"}, "values": {"refractive_index_at_long_wavelengths": 1.55, "electronic_permittivity": 2.4, "refractive_index_at_589_nm": 1.56, "refractive_index_at_589_nm_by_polarisation": {"at 42° from c": 1.46, "at 47° from a": 1.59, "at 32° from b": 1.62}, "birefringence_at_long_wavelengths": 0.153, "birefringence_at_589_nm": 0.161, "abbe_number": 67, "onset_of_direct_absorption_at_1_per_μm_eV": 5.17, "onset_above_band_gap_eV": 0.94, "onset_of_direct_absorption_at_10_per_μm_eV": 6.54, "direct_absorption_at_589_nm_per_μm": 0, "efficiency_of_an_ideal_solar_cell_0.5_μm_thick_by_direct_absorption_percent": 0.0}, "ground_state": {"method": "r²SCAN+rVV10", "program": "dft", "energy_above_hull_meV_per_atom": 52, "magnetic_order": "ferromagnetic", "kind_of_order_is_decided_in_this_method": false}, "notes_on_the_results": {"notes": ["Every transition is moved up by 3.03 eV, which makes the least direct gap 4.43 eV, as in HSE06. The band gap in HSE06 is 4.23 eV, and without a phonon or the flip of a spin nothing is absorbed between the two.", "The transition across r²SCAN+rVV10's least direct gap, at the zone-boundary point k = (0, 0, 0.5), is forbidden or nearly so: its Kane energy 2|p|²/m is under 0.01 eV. No transition at that point up to 3.0 eV higher has a mean Kane energy of 1 eV.", "Direct absorption that is under 1 per μm, but can still matter in a thick piece, begins at the least direct gap of 4.43 eV.", "Some polarisation reaches 1 per μm at 4.49 eV, and each has done so by 5.37 eV. But they don't all reach it at once until 6.82 eV.", "Up to 11 eV, the mean ε₂, smoothed by 0.1 eV, has peaks of 0.31 at 6.2 eV, 1.1 at 6.8 eV, 1.4 at 9.0 eV and 1.9 at 10.0 eV.", "The shift exceeds the gap that it corrects, so the strength of the absorption near the edge is uncertain. Where that absorption is strong, the index is uncertain too, even at long wavelengths. In a magnet one shift for all transitions is crude, and those within an ion's own shell, which colour many such crystals, are missing. Local fields, which are strong in a molecule or a molecular ion, would lower the index most along its bonds, and can halve the birefringence, though they hardly changed a carbonate's.", "The remaining notes are on the crystal's structure and ground state.", "The magnetic order is undecided, since the lowest states are too close to rank with confidence."]}, "run_times": {"this_property": ["HSE06 single point with band energies (44 atoms, 24 k-points, bands at 4 k-points, spin-polarised): 66 s on 16 vCPUs (AMD EPYC).", "r²SCAN+rVV10 single point with independent-particle optics (44 atoms, 128 k-points, 64-point k-mesh for the optics, 186 bands, k·p interpolation between the k-points, spin-polarised): 69 s on 16 vCPUs (AMD EPYC).", "r²SCAN+rVV10 single point with independent-particle optics (44 atoms, 128 k-points, 1 k-point for the optics, 52 empty bands, spin-polarised): 1.9 min on 16 vCPUs (AMD EPYC).", "Together these used 67 vCPU-minutes."]}}